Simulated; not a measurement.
{"formula": "CuAs2O4", "space_group": "P4_2/mbc", "property": "the phonon spectrum, its stability, and the vibrational entropy and zero-point energy", "method": {"name": "harmonic phonons, starting from the crystal as relaxed in r²SCAN", "program": "dft", "settings": {"functional": "PBEsol"}, "run_in": "PBEsol", "as_run": ["The crystal was first relaxed again in that method, from 14.93 to 14.92 Å³ per atom. Its largest moment there is 0.62 μB, where r²SCAN gave 0.69.", "The LO–TO splitting is from Born charges and ε∞ found by perturbation theory with PBEsol."], "by_quantity": ["standard entropy: PBEsol, harmonic, at 298 K, on the crystal relaxed again in that", "heat capacity: PBEsol, harmonic, at constant volume, at 298 K, on the crystal relaxed again in that", "highest phonon at Γ without LO–TO splitting: PBEsol, harmonic, on the crystal relaxed again in that"], "in_general": "Force constants come from frozen waves, after relaxing the crystal again if the functional is another, and the LO–TO splitting from Born charges. Anharmonicity is left out, so a structure that heat keeps stable can have imaginary modes. Soft modes depend strongly on the cell, and therefore on the functional. Nine in ten simple crystals' entropies lie within 6% of measured ones (76 tests; CRC Handbook; Robie and Hemingway, 1995). The DFT code gives the forces and Born charges. Our own scripts find the force constants and frequencies at the calculated wavevectors. phonopy interpolates between them, and the scripts sum over its modes."}, "notes": ["Dispersion: every mode's frequency in cm⁻¹ along three lines from Γ, in the reciprocal axes of the conventional cell, up to the wave that doubles the primitive cell. A point with * is interpolated. At ζ = 0 the modes have the field of a long wave along that line."], "caution": "Some of these results are doubtful; see the notes after them.", "structure": {"cell": {"a": 8.683, "c": 5.543}, "sites": [["Cu", "4d", 0, 0.5, 0.25], ["As", "8h", 0.1587, 0.2035, 0], ["O", "8g", 0.2047, 0.7047, 0.25], ["O", "8h", 0.1222, 0.4039, 0]], "relaxed_in": "r²SCAN", "starting_structure": "a measured one from the Crystallography Open Database"}, "values": {"has_no_imaginary_phonon_by_PBEsol": true, "lowest_optical_phonon_at_Γ_(negative_if_imaginary)_by_PBEsol_in_cm⁻¹": 16, "highest_phonon_at_Γ_without_the_LO_shift_by_PBEsol_in_cm⁻¹": 750, "lowest_phonon_among_the_waves_that_double_the_cell_(negative_if_imaginary)_by_PBEsol_in_cm⁻¹": 9, "most_imaginary_phonon_(negative_or_0_if_there_is_none)_by_PBEsol_in_cm⁻¹": 0, "top_of_the_phonon_spectrum_by_PBEsol_in_cm⁻¹": 750, "mean_phonon_frequency_by_PBEsol_in_cm⁻¹": 323, "ratio_of_the_lowest_phonon_gap's_upper_edge_to_its_lower_(1_if_there_is_no_gap)_by_PBEsol": 1.17, "zero-point_energy_by_PBEsol_in_meV_per_atom": 60.2, "vibrational_entropy_at_298_K_by_PBEsol_in_J/(K·mol_of_atoms)": 24.9, "harmonic_heat_capacity_at_298_K_by_PBEsol_in_J/(K·mol_of_atoms)": 19.6}, "notes_on_the_results": {"notes": ["Harmonic phonons with PBEsol, by frozen waves at 6 distinct wavevectors, interpolated by phonopy from a superlattice that is at least 11 Å across. The crystal was first relaxed again in that method, from 14.93 to 14.92 Å³ per atom. Its largest moment there is 0.62 μB, where r²SCAN gave 0.69. The LO–TO splitting is from Born charges and ε∞ found by perturbation theory with PBEsol.", "Structure in PBEsol: {\"group\": \"P4_2/mbc\", \"cell\": {\"a\": 8.672, \"c\": 5.556}, \"sites\": [[\"Cu\", \"4d\", 0, 0.5, 0.25], [\"As\", \"8h\", 0.158, 0.2044, 0], [\"O\", \"8g\", 0.2041, 0.7041, 0.25], [\"O\", \"8h\", 0.1247, 0.4077, 0]]} Neighbours: Cu has 6 O (4 at 1.93 and 2 at 2.50 Å). As has 3 O (1 at 1.79 and 2 at 1.83 Å) [AsO₃ trigonal pyramid]. O1 has 2 As at 1.83 Å (125° apart) and 1 Cu at 2.50 Å. O2 has 1 As at 1.79 Å and 2 Cu at 1.93 Å. The shortest Cu–Cu distance is 2.78 Å.", "Stability: no mode is imaginary at the wavevectors that were calculated. Between them the interpolation dips to 7i cm⁻¹ in a few modes, which is probably its own error. Calculated directly at q = (0, 0, 1/8), where it gave 7i, the lowest mode is 7 cm⁻¹. But the mode of 9 cm⁻¹ at X is within the calculation's noise of zero, and so might be imaginary. A weak instability to a uniform strain can be missed. Here q is in the reciprocal axes of the conventional cell.", "At Γ the optical modes are at 16, 22, 33 (×2), 56 (×2), 56, 57, 67, 71 (×2), 98 (×2), 101, 106 (×2), 122 (×2), 123, 124, 125, 151, 158, 162 (×2), 176 (×2), 178, 192, 211, 221, 233, 233 (×2), 245, 252 (×2), 256 (×2), 285, 306, 359 (×2), 364, 381 (×2), 386, 399 (×2), 410, 418, 424, 434 (×2), 446, 473, 475, 475 (×3), 484 (×2), 495, 495, 510, 530, 540 (×2), 545, 568 (×2), 597, 615, 666 (×2), 719, 721 (×2), 724, 735 and 750 cm⁻¹. That is without the field of a longitudinal wave, which raises no mode above the highest. No mode elsewhere is higher.", "On the zone's boundary, where a wave doubles the cell, the lowest mode at each point is 9 cm⁻¹ at X, 17 cm⁻¹ at M, 31 cm⁻¹ at Z, 39 cm⁻¹ at R and 40 cm⁻¹ at A. The softest has 41% of its kinetic energy on O, 38% on As and 21% on Cu. O moves furthest.", "Branches, with each element's share of their kinetic energy: 44 from 0 to 306 cm⁻¹ (42% As, 35% O, 23% Cu); 40 from 359 to 750 cm⁻¹ (81% O, 14% As). The gap between them is 53 cm⁻¹ wide, and the frequency of its upper edge is 1.17 times that of its lower edge.", "The mean frequency is 323 cm⁻¹. By element it is 201 for Cu, 211 for As and 410 for O. At 298 K the root-mean-square displacement along one axis, averaged over all directions, is 0.180 Å for Cu, 0.190 Å for As and 0.218 Å for O. No displacement here counts as a value, and each may be far off, since they rest on the longest waves, which the interpolation makes too soft.", "The zero-point energy is 60.2 meV per atom, and the vibrational free energy, with it, is 20 meV per atom at 298 K, −84 at 600 K and −277 at 1000 K. At 298 K the entropy is 24.9 and the heat capacity at constant volume 19.6 J/(K·mol of atoms), which is 79% of 3R. These leave out anharmonicity, thermal expansion and the spins' part.", "Along (ζ, 0, 0), ζ = 0: 0 (×3), 16, 22, 33 (×2), 56, 56, 57, 58, 67, 71, 72, 98 (×2), 101, 106 (×2), 122, 123, 124, 124, 125, 151, 158, 162, 168, 176 (×2), 178, 192, 211, 221, 233, 233, 236, 245, 252 (×2), 256 (×2), 285, 306, 359, 364, 372, 381 (×2), 386, 399, 400, 410, 418, 424, 434 (×2), 446, 473, 475, 475 (×3), 484, 495, 495, 508, 510, 530, 540 (×2), 545, 568 (×2), 597, 615, 666, 701, 719, 721, 724, 733, 735, 750; ζ = 1/4*: 5, 13, 19, 21, 27, 37, 39, 51, 55, 55, 59, 63, 65, 67, 98 (×2), 105, 106, 106, 118, 123, 124, 125, 128, 152, 157, 162, 166, 176 (×2), 181, 191, 212, 219, 235, 235, 238, 244, 248, 249, 256, 256, 289, 304, 361, 367, 370, 381 (×2), 381, 400 (×2), 413, 420, 423, 432, 436, 444, 474, 475, 475, 476, 477, 483, 495, 495, 509, 510, 532, 539, 541, 544, 568, 568, 600, 612, 670, 693, 722, 724, 725, 734, 736, 748; ζ = 1/2: 9 (×2), 28 (×2), 44 (×2), 44 (×2), 53 (×2), 55 (×2), 63 (×2), 98 (×2), 107 (×2), 111 (×2), 125 (×2), 128 (×2), 155 (×2), 163 (×2), 176 (×2), 187 (×2), 216 (×2), 240 (×4), 245 (×2), 256 (×2), 297 (×2), 365 (×2), 373 (×2), 381 (×2), 400 (×2), 418 (×2), 426 (×2), 441 (×2), 474 (×2), 475 (×2), 480 (×2), 495 (×2), 509 (×2), 536 (×2), 542 (×2), 567 (×2), 606 (×2), 680 (×2), 722 (×2), 730 (×2), 743 (×2).", "Along (ζ, ζ, 0), ζ = 0: as above; ζ = 1/4*: 8, 11, 21, 29, 33, 34, 44, 46, 51, 53, 53, 61, 67, 75, 98, 98, 106, 107, 107, 117, 122, 125, 125, 127, 153, 156, 160, 164, 176, 176, 182, 190, 213, 218, 236, 237, 239, 243, 245, 248, 256, 256, 291, 301, 362, 368, 370, 379, 381, 381, 399, 400, 414, 421, 422, 433, 434, 443, 474, 475, 475, 475, 479, 484, 495, 495, 507, 509, 533, 539, 541, 543, 568, 568, 601, 609, 671, 688, 722, 727, 728, 733, 736, 746; ζ = 1/2: 17 (×2), 28 (×2), 34 (×2), 37 (×2), 46 (×2), 57 (×2), 80 (×2), 98 (×2), 106 (×2), 114 (×2), 122 (×2), 124 (×2), 155 (×2), 159 (×2), 176 (×2), 185 (×2), 216 (×2), 238 (×2), 239 (×2), 244 (×2), 256 (×2), 294 (×2), 367 (×2), 373 (×2), 381 (×2), 399 (×2), 417 (×2), 431 (×2), 434 (×2), 474 (×2), 475 (×2), 484 (×2), 495 (×2), 506 (×2), 538 (×2), 541 (×2), 568 (×2), 604 (×2), 677 (×2), 728 (×2), 732 (×2), 738 (×2).", "Along (0, 0, ζ), ζ = 0: 0 (×3), 16, 22, 33 (×2), 56 (×2), 56, 57, 69, 71 (×2), 98 (×2), 101, 106 (×2), 122 (×2), 123, 124, 125, 151, 159, 162 (×2), 176 (×2), 178, 192, 211, 221, 233, 233 (×2), 245, 252 (×2), 256 (×2), 285, 306, 359 (×2), 364, 381 (×2), 386, 399 (×2), 410, 418, 424, 434 (×2), 446, 473, 475, 475 (×2), 484 (×2), 494, 495, 510, 530, 540 (×2), 545, 568 (×2), 597, 615, 666 (×2), 671, 719, 721 (×2), 724, 735, 750; ζ = 1/4*: 13 (×2), 34, 49 (×2), 52, 55, 57 (×2), 58, 71 (×2), 89 (×2), 98, 98, 104, 122, 124, 125, 135 (×2), 142 (×2), 148 (×2), 164, 170, 182 (×2), 186, 194, 202, 210, 212 (×2), 234, 238 (×2), 242, 259 (×2), 276, 294, 368 (×2), 369, 383 (×2), 391, 399, 412, 419 (×2), 431, 443 (×2), 449, 466, 469, 481 (×2), 507, 508, 515 (×2), 525 (×2), 532, 543, 543, 566 (×2), 602, 621, 661, 669 (×2), 716 (×2), 721, 725, 730, 742; ζ = 1/2: 31 (×2), 52 (×2), 53 (×2), 58 (×2), 67 (×2), 72 (×2), 106 (×2), 108 (×2), 109 (×2), 123 (×2), 151 (×2), 152 (×2), 163 (×2), 170 (×2), 186 (×2), 187 (×2), 204 (×2), 207 (×2), 237 (×2), 245 (×2), 247 (×2), 257 (×2), 376 (×2), 382 (×2), 384 (×2), 402 (×2), 439 (×2), 447 (×2), 455 (×2), 459 (×2), 486 (×2), 491 (×2), 527 (×2), 534 (×2), 548 (×2), 562 (×2), 593 (×2), 639 (×2), 683 (×2), 703 (×2), 724 (×2), 729 (×2)."], "on_the_method": {"caveats": ["Calculated directly at q = (0, 0, 1/8), where it gave 7i, the lowest mode is 7 cm⁻¹. But the mode of 9 cm⁻¹ at X is within the calculation's noise of zero, and so might be imaginary.", "Stability: no mode is imaginary at the wavevectors that were calculated. Between them the interpolation dips to 7i cm⁻¹ in a few modes, which is probably its own error."]}}, "run_times": {"this_calculation": ["PBEsol single point (28 atoms, 24 k-points, spin-polarised): 29 s on 4 vCPUs (Intel Xeon).", "PBEsol single point, 60 runs (spin-polarised): from 20 s (28 atoms, 128 k-points) to 3.8 min (56 atoms, 4×4×4 k-mesh) on 16 vCPUs, summing to 1.8 h.", "PBEsol single point, 6 runs (224 atoms, 25 k-points, spin-polarised): 6.0 to 11 min each on 32 vCPUs (AMD EPYC), summing to 51 min.", "PBEsol relaxation, 2 runs (28 atoms, spin-polarised): 15 s (54 k-points, 8 steps) and 17 s (90 k-points, 2 steps) on 16 vCPUs.", "PBEsol single point with band energies, 2 runs (28 atoms, 90 k-points, spin-polarised): 25 s (bands at 22 k-points) and 26 s (bands at 54 k-points) on 16 vCPUs.", "PBEsol DFPT permittivity and Born charges with their ground state (28 atoms, 54 k-points, 96-point k-mesh for the field's response in a reduced basis, spin-polarised): 6.6 min on 16 vCPUs (Intel Xeon).", "phonopy, phonon spectrum and thermal properties from given force constants (28 atoms): 5 s on 4 vCPUs (AMD EPYC).", "phonopy, phonon dispersion from given force constants (28 atoms): 2 s on 4 vCPUs (AMD EPYC).", "Together these used 58 vCPU-hours."]}}